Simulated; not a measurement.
{"formula": "Th2S5", "space_group": "Pbcn", "property": "point defect", "of": {"defect": "N on S's site", "site": ["S", "8d", 0.0978, 0.3986, 0.1506]}, "method": {"name": "r²SCAN supercell at one k-point, searched from several starting structures in PBEsol, corrected for its size, and set against HSE06's band edges", "program": "VASP 6.6.1, with our DFT code for the band edges and the permittivity, and pydefect 0.10.1 for the correction", "known_error": "Twenty-four acceptors' levels were 0.26 eV from measured ones on average, and mostly too deep; formation energies were 0.5 eV off for Schottky and Frenkel pairs, nearly all in halides, and a like calculation of neutral oxygen vacancies was 0.8 eV off."}, "notes": ["N₂ is taken as no richer than at 1000 K and 1 bar, and all else is at 0 K.", "The remaining notes are on the crystal's structure and ground state.", "The gap in r²SCAN is typically 20 to 30% too narrow, by our tests."], "caution": "Some of these results are doubtful; see the notes after them.", "values": {"host_band_gap_eV": 2.74, "stable_charges": [3, 1, 0, -1], "further_charges_may_be_stable": true, "transition_levels": [{"charges": "+3/+1", "above_valence_band_eV": 0.1, "below_conduction_band_eV": 2.64}, {"charges": "+1/0", "above_valence_band_eV": 0.28, "below_conduction_band_eV": 2.46}, {"charges": "0/-1", "above_valence_band_eV": 0.67, "below_conduction_band_eV": 2.06}], "formation_energy_with_fermi_level_at_valence_band_top_eV": {"+3": 2.85, "+2": 3.03, "+1": 3.05, "0": 3.33, "-1": 4.0}, "formation_energy_with_fermi_level_in_mid_gap_eV": 2.63, "growth_for_these_energies": {"favours_the_defect": "most", "chemical_potentials_from_elements_at_0_K_eV": {"N": -1.03, "S": -0.15}, "in_equilibrium_with": ["N₂ gas at 1000 K and 1 bar", "solid ThS₂ from Alexandria"]}, "unpaired_electrons": {"+3": null, "+1": null, "0": 1, "-1": 0}, "capture_of_a_carrier": {"charge_before": 0, "captures": "electron", "zero_phonon_line_eV": 2.06, "relaxation_energy_eV": 0.67, "mean_phonon_energy_meV": 42, "huang_rhys_factor": null, "classical_barrier_to_nonradiative_capture_eV": 0.71, "emission_peak_if_radiative_eV": 1.39, "emission_width_at_300_K_eV": 0.48}}, "structure": {"cell": {"a": 7.646, "b": 10.226, "c": 7.686}, "sites": [["Th", "8d", 0.2325, 0.1461, 0.0203], ["S", "4c", 0, 0.7517, 0.25], ["S", "8d", 0.0978, 0.3986, 0.1506], ["S", "8d", 0.1381, 0.1082, 0.389]], "relaxed_in": "r²SCAN", "starting_structure": "a calculated one from the Materials Project"}, "ground_state": {"method": "r²SCAN", "program": "our DFT code", "energy_above_hull_meV_per_atom": 0, "magnetic_order": "none"}, "notes_on_the_results": {"notes": ["Charges from +3 to −1 were calculated, in a supercell of 56 atoms whose images lie 10.8 Å apart. There, at one mean-value k-point, away from Γ, VASP relaxed 20 defect structures with PBEsol, and then, with r²SCAN, the best at each charge that the defect held. A relaxation stops, often at its first step in the second functional, once it is predicted to gain under 4 meV more in the first or 8 meV in the second, and that gain is counted. One that runs out of steps may have up to 50 meV left. The size correction (after Kumagai and Oba) uses a static permittivity of 18 to 33 by axis. Of three sites it is on the one that is lowest at a charge of −1, by 0.29 and 0.63 eV in PBEsol. Its other charges were started only there, and on another site its levels may differ.", "Aligned by the mean electrostatic potential, HSE06's valence-band top lies 0.29 eV below r²SCAN's, and its conduction-band bottom 0.34 eV above r²SCAN's, whose gap is 2.11 eV with the supercell's settings. These values leave out spin–orbit coupling, which widens the ground state's gap by 0.02 eV. Unless it is said below, a deep level stays put while those edges move, so its depth changes by that edge's shift.", "The level (+3/+1) takes more than one electron at once, but there the charge +2 lies 0.08 eV higher, so near that a negative U isn't shown.", "At a charge of −1, it has 1 S at 1.71 Å, where S had 1 S at 2.14 Å, and lies 0.5 Å off the site. At a charge of 0, with one unpaired electron and 58% of the atoms' spin on one N, it has 1 S at 1.63 Å, where S had 1 S at 2.14 Å, and lies 0.7 Å off the site. At a charge of +1, it has 1 S at 1.59 Å, where S had 1 S at 2.14 Å, and lies 0.9 Å off the site, and one S atom has moved 0.7 Å towards the defect's site. At a charge of +3, it has 1 S at 1.59 Å, where S had 1 S at 2.14 Å, and lies 0.6 Å off the site, and one S atom has moved 1.2 Å towards the defect's site.", "At a charge of 0 the defect can capture an electron from the conduction-band bottom, which frees 2.06 eV. The atoms then move, by 5.4 amu^½ Å in mass-weighted distance, and give 0.67 eV to phonons, so the emission peaks at 1.39 eV. Of that relaxation, 0.15 eV is the correction for the cell's size, mostly for the ions' polarisation beyond it. The motion and its forces are only those within the cell. By the forces that set off that motion, the phonons' mean energy is 42 meV, and so the Huang–Rhys factor is 16. That makes the band 0.39 eV wide at half its height in the cold, and 0.48 eV at 300 K. The two states' parabolas cross 0.71 eV up, which is the classical barrier to capture without light. Any error in HSE06's gap passes into these energies. Stiff modes rule the phonons' mean energy, and far softer ones the atoms' motion, so that Huang–Rhys factor can't be trusted. In our tests in GaN, this method's emission peaks were 0.15 to 0.9 eV too low.", "The spin isn't settled, since with two unpaired electrons the charge of +3 lies only about 0.07 eV higher than with none; and with two unpaired electrons the charge of +1 lies only about 0.05 eV higher than with none. Much of the conduction-band bottom lies on Th, whose 5f levels r²SCAN misplaces, so the defect's levels are less sure than usual. That near the valence-band top, and at so high a charge, (+3/+1) may not lie in the gap at all, given the error of the correction for the cell's size.", "The level (+3/+1) lies inside r²SCAN's own valence band, and would leave the gap if it moved with that edge to HSE06's. The level (+1/0) lies inside r²SCAN's own valence band, and would leave the gap if it moved with that edge to HSE06's. Each charge's spin was chosen at a k-point that splits degenerate levels, and in PBEsol unless another came close there, so a higher one may be the true one. Only the nearest neighbours are listed, so longer bonds may be left out. HSE06 often makes so wide a gap too narrow, by a few tenths of an eV or, in the widest, by over 2 eV, so levels may lie further from one edge or both than is given, and one just inside the true gap may be missed. The edges' error also passes into the formation energies of charged states, and of those with a shallow or localised carrier."]}, "run_times": {"this_property": ["Our DFT code, r²SCAN single point (28 atoms, 3×3×3 k-mesh): 25 s on 4 vCPUs (Intel Xeon).", "Our DFT code, HSE06 single point with band energies (28 atoms, 3×3×3 k-mesh, bands at 5 k-points): 3.5 min on 32 vCPUs (AMD EPYC).", "Our DFT code, r²SCAN single point with band energies (28 atoms, 32 k-points, bands at 4 k-points): 40 s on 4 vCPUs (Intel Xeon).", "Our DFT code, r²SCAN DFPT Γ-point phonons, permittivity and Born charges with their ground state (28 atoms, 36 k-points, 100-point k-mesh for the density and further k-points of its own for the field's response): 7.6 min on 16 vCPUs (Intel Xeon).", "pydefect, finite-size charge corrections, 47 runs: 1 to 4 s each on 4 vCPUs, summing to 1.7 min.", "Its runs, timed or not, include those on the perfect crystal, and any on an element, but not those behind its hull of competing phases."]}}